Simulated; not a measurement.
{"material": "amorphous As₁₄Se₅₂Te₃₄", "family": "selector and phase-change alloys", "design": {"base": "Se", "second": "As", "second_percent": 14, "third": "Te", "third_percent": 34, "fourth": null, "fourth_percent": 0}, "nominal_atomic_percent": {"As": 14.0, "Se": 52.0, "Te": 34.0}, "method": "One cell of this glass. A learned potential (a NEP) made a melt of about 100 atoms at 1400 K. The DFT code then cooled it on r²SCAN+rVV10's own forces, from 1200 to 300 K at 14 K/ps under 0.3 GPa, at Γ, with large-core PAW datasets, a cutoff of 300 eV, a smearing of 0.15 eV, steps of 10 fs and a loose convergence of the electrons. It then relaxed the atoms and the volume at 0 K, with its usual datasets. One cell's values scatter about the glass's. The load was chosen to bring six trial glasses near their measured densities when a learned potential cooled them. So fast a quench leaves more disorder than a real glass has, and the composition may really crystallise or unmix. The DFT code calculated the cells in r²SCAN+rVV10 at Γ, without spin. A cell counts as relaxed if no force is over 0.15 eV/Å. A learned potential proposes how the ions follow a strain or a field, and directions in which it slides are pinned. That can leave one cell's modulus a fifth too high. The moduli are Voigt's averages, an upper bound. Neighbours are counted within 0.4 Å of the sum of their covalent radii but not across four-membered rings, and their means are over the atoms. The mean bond length averages each kind of bond's median. The formation energy is from the elements' crystals, in the same build and at the same cutoff but on their own k-meshes, with no correction. The electrons' responses are plain r²SCAN's. ε∞ and the Born charges are by perturbation theory, on a shifted 2×2×2 mesh. The spectrum is the DFT code's, of independent electrons on a 2×2×2 mesh, with the empty bands raised by HSE06's shift. Tauc's line is fitted where α is 100,000 to 400,000 per cm. The index is at 1550 nm, from that spectrum alone. The index leaves out the defects' absorption, below the Tauc gap or under 0.25 eV in r²SCAN. From that cut up to the foot of the range of Tauc's fit, or to 0.2 eV above the cut if that is higher, ε₂ is capped by a curve of Tauc's form, (1 − cut/E)², which is scaled to meet the spectrum there, so that ε₂ falls to zero with no step. That shape is a choice. The cut, and the share of ε₂ that the cap keeps, are the whole glass's. A nearly gapless cell's index can be a fifth from the others'. In plain r²SCAN this cell's gap is 0.99 eV at Γ, but 0.87 eV on the spectrum's mesh, so a gap at Γ overstates its band gap.", "check_against_measurements": "None of these values has been checked against measurements.", "atoms_in_the_cell": {"As": 14, "Se": 52, "Te": 34}, "density_g_per_cm3": 4.751, "youngs_modulus_gpa": null, "mean_coordination": 2.2, "mean_bond_length_angstrom": 2.522, "formation_energy_ev_per_atom": 0.045, "static_dielectric_constant": 13.184, "refractive_index": 3.073, "tauc_gap_ev": 1.194, "bulk_modulus_gpa": null, "shear_modulus_gpa": null, "electronic_dielectric_constant": 9.408, "hse06_gap_between_levels_at_gamma_ev": 1.403, "failures": [], "structure_relaxed_by_dft": {"cubic_cell_side_angstrom": 14.915, "positions_angstrom": {"As": [[9.706, 8.336, 10.861], [2.69, 9.477, 3.456], [1.925, 4.586, 7.927], [1.964, 12.852, 4.033], [14.798, 0.199, 6.069], [4.737, 7.202, 1.515], [6.162, 14.572, 7.95], [14.273, 10.038, 14.75], [14.662, 6.406, 0.45], [13.603, 7.898, 11.557], [0.795, 0.701, 10.756], [11.71, 7.828, 4.69], [10.656, 11.362, 9.638], [4.318, 12.428, 0.429]], "Se": [[7.715, 2.431, 9.103], [14.592, 4.571, 7.021], [1.234, 5.596, 9.978], [8.937, 13.125, 9.496], [14.334, 0.051, 12.566], [12.945, 5.976, 3.738], [14.615, 12.95, 5.011], [11.9, 2.665, 5.956], [9.481, 1.84, 0.06], [0.67, 5.602, 13.32], [5.47, 1.889, 8.594], [4.13, 13.199, 12.993], [13.412, 9.93, 10.236], [11.625, 6.784, 10.772], [0.665, 13.651, 9.382], [3.453, 5.846, 10.761], [10.034, 8.182, 2.999], [6.762, 2.991, 5.624], [5.154, 14.178, 5.711], [4.56, 13.798, 9.551], [10.108, 13.763, 2.074], [5.376, 8.62, 11.255], [1.093, 8.429, 0.381], [14.477, 14.395, 1.484], [14.152, 1.555, 2.596], [7.752, 2.62, 11.449], [8.264, 7.702, 14.779], [9.175, 9.905, 4.309], [2.858, 6.615, 6.852], [8.769, 12.971, 5.591], [6.518, 13.154, 1.048], [3.45, 14.314, 1.617], [0.545, 11.335, 13.114], [5.952, 7.474, 14.341], [3.294, 11.081, 5.179], [1.239, 5.282, 2.06], [3.413, 4.458, 4.463], [4.87, 9.464, 2.376], [8.462, 5.986, 6.301], [13.255, 9.667, 4.13], [11.753, 14.341, 7.442], [10.894, 2.852, 1.696], [10.961, 3.127, 11.632], [9.784, 9.307, 8.653], [13.972, 1.876, 9.448], [11.031, 3.494, 8.002], [4.243, 11.629, 8.641], [12.609, 8.732, 13.609], [12.343, 10.708, 2.202], [9.325, 11.983, 13.578], [6.553, 6.138, 2.659], [1.371, 11.199, 2.368]], "Te": [[10.781, 11.975, 3.937], [7.011, 10.566, 11.088], [10.926, 14.683, 9.847], [4.072, 3.59, 11.826], [1.183, 1.608, 4.252], [2.881, 8.651, 8.394], [4.346, 4.088, 14.491], [11.371, 5.201, 0.6], [4.679, 2.097, 4.59], [13.667, 8.56, 8.052], [12.148, 11.806, 7.485], [6.467, 12.053, 5.049], [9.293, 5.542, 13.822], [8.224, 6.146, 10.4], [6.697, 6.551, 8.25], [7.845, 11.059, 0.453], [7.606, 0.381, 12.654], [8.475, 3.015, 3.64], [14.859, 6.536, 5.352], [2.044, 14.724, 7.518], [1.542, 9.686, 11.461], [10.665, 5.946, 7.429], [11.344, 12.983, 0.047], [6.652, 10.862, 8.343], [0.865, 10.036, 7.091], [4.931, 0.66, 13.389], [3.757, 9.255, 13.114], [0.069, 3.058, 13.382], [13.383, 3.771, 11.049], [5.177, 6.228, 4.8], [1.447, 14.602, 14.7], [11.202, 1.06, 13.249], [10.021, 1.219, 5.055], [2.007, 3.174, 0.874]]}}, "notes_on_the_results": {"why_null": "Values of youngs_modulus_gpa, bulk_modulus_gpa and shear_modulus_gpa that aren't known to be sound are left out."}, "run_times": ["melt and quench on a learned NEP in LAMMPS, and an anneal on PET-MAD-S 1.6, of which only 4 hot melts are used here, 6 runs (100 atoms): 955 to 1,191 s each on 4 vCPUs (AMD EPYC).", "r²SCAN+rVV10 dynamics in the DFT code, for one of a quench's four stages, 16 runs (100 atoms): 163 to 266 s each on one H100.", "r²SCAN+rVV10 relaxation, 4 runs (100 atoms): 150 to 432 s each on 8 vCPUs (AMD EPYC, Intel Xeon).", "r²SCAN optical spectrum and HSE06 levels in the DFT code, 4 runs (100 atoms): 137 to 323 s each on 16 vCPUs (AMD EPYC, Intel Xeon).", "r²SCAN+rVV10 elastic constants in the DFT code, with the ions' moves proposed by the learned potential PET-MAD-S 1.6, 4 runs (100 atoms): 309 to 733 s each on 16 vCPUs (AMD EPYC, Intel Xeon).", "r²SCAN response to a field in the DFT code, 4 runs (100 atoms): 22 to 32 s each on one H100.", "r²SCAN+rVV10 force constants in the DFT code, along moves proposed by the learned potential PET-MAD-S 1.6, 4 runs (100 atoms): 139 to 375 s each on 16 vCPUs (AMD EPYC, Intel Xeon)."]}